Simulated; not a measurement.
{"material": "amorphous Ho₀.₉Ge₀.₁O₁.₅₅ on monolayer WSe₂", "family": "amorphous insulators on monolayer channels", "design": {"channel": "WSe2", "host": "Ho", "guest": "Ge", "share": 0.1, "nitrogen": 0}, "what": "one periodic stack of amorphous Ho₀.₉Ge₀.₁O₁.₅₅ and monolayer WSe₂, with two interfaces", "formula": "Ho42W12Ge5H8O77Se24", "method": "A stack is periodic, with one perfect trigonal prismatic sheet of 12 formula units between the two faces of a film of the insulator. The film was melted and quenched alone by the learned potential PET-MAD, with every mass set to 25 u, and four hydrogens on each face, which extra anions balance (two H₂O in an oxide). Restraints kept it within 21 Å, the anions apart, and each hydrogen on an anion near its face. That potential, with D3's dispersion, laid the sheet on the film and set the stack's height. Then r²SCAN+rVV10 relaxed its atoms for up to about eight steps at Γ, and r²SCAN at one other k-point lined up the sheet and the film's middle by the potentials at their atoms. The insulator's edges are medians over 6 cells of the glass alone, which PET-MAD quenched and r²SCAN relaxed. They are from PBE0 with 1/ε∞ of exact exchange, in one snapshot of PET-MAD's zero-point and 300 K vibrations. The sheet is cut from the 2H crystal, as r²SCAN+rVV10 relaxes that. Its edges are the free sheet's in HSE06, each moved as spin–orbit coupling moves r²SCAN's. The code is our DFT code, but for the crystal, the spin–orbit shifts and the glass's ε∞, which are VASP's.", "check_against_measurements": {"summary": "This method failed its check, against 20 barriers for holes by photoemission on MoS₂ and WS₂ of one or more layers. A change of insulator was 1.31 eV off (root mean square), where 0.5 was allowed and predicting no change gives 1.28. The values were 1.0 eV off, and the worst, one each of TiO₂ and ZnO, 2.5 eV. Three changes of channel on silica were 0.95 eV off, against 0.57. Six conduction edges by internal photoemission were from 0.4 eV too low to 1.4 eV too high. These figures are from before hydrogen was tethered to the anions in the melt. The channel's gap, which the barrier for electrons subtracts, is unchecked, as are the density, the permittivity and the bonds.", "properties": {}}, "known_limit": "Where our DFT code holds a lanthanide's 4f shell in the core, it uses pslibrary's PAW files with an added f projector. That projector was set by agreement with VASP, so a repeat in VASP isn't wholly independent.", "caveats": ["The barriers rest on the dipoles of the film's faces, which the potential and the assumed amount of hydrogen set, and the standard errors leave that out. The potential feels no long-range field, and nothing keeps a film unpolarised. So a stack's barriers are for the film's middle, between faces whose own can differ by 2 eV. An insulator that is grown on a sheet may meet it quite differently, and its screening of the sheet's gap isn't included.", "A stack has a gap if r²SCAN gives it over 0.3 eV at its one k-point. The others are averaged in, and the mean is unsound if they are the majority.", "The learned potential treated Ho as Y. DFT has Ho with its 4f shell in the core, so the edges leave out any 4f levels.", "By our own rule, a cell is partly crystallised if its cations' strongest Bragg peak is over half a perfect crystal's. Glassy ones have 0.15 to 0.4 of it, and some lie between.", "The hybrid's gaps of these glasses can miss those of real films by about 2 eV either way. Silica's is 9.9 eV against a measured 8.9 (Afanas'ev and Stesmans, 2000).", "The quick quench leaves defects in some films, such as molecules of water, or silicon with under four anions."], "this_stack": {"electron_barrier_ev": 3.022, "hole_barrier_ev": 0.787, "r2scan_gap_at_one_k_point_ev": 1.155}, "mean_of_all_stacks": {"electron_barrier_ev": 2.484, "hole_barrier_ev": 1.325, "percent_with_a_gap": 100.0}, "partly_crystallised": false, "strongest_bragg_peak_of_the_cations": 0.347, "closest_pair_across_without_hydrogen": {"atoms": "Se–O", "angstrom": 3.21}, "hydrogens_on_no_anion": 0, "quench_ps": 14.7, "structure_from_learned_potential": {"lattice_angstrom": [[11.424, 0.0, 0.0], [-5.712, 9.894, 0.0], [0.0, 0.0, 26.431]], "sites_fractional": [["W", 0.1584, 0.6588, 0.0687], ["Se", 0.8244, 0.3278, 0.0047], ["Se", 0.8241, 0.3249, 0.1304], ["W", 0.3262, 0.9948, 0.068], ["Se", 0.9929, 0.6594, 0.006], ["Se", 0.9923, 0.661, 0.1315], ["W", 0.1572, 0.1609, 0.0669], ["Se", 0.8245, 0.8257, 0.0047], ["Se", 0.8249, 0.8283, 0.1312], ["W", 0.3256, 0.4943, 0.0678], ["Se", 0.9907, 0.16, 0.0038], ["Se", 0.9889, 0.1585, 0.1292], ["W", 0.4936, 0.827, 0.0683], ["Se", 0.1588, 0.4941, 0.0049], ["Se", 0.1569, 0.4902, 0.1305], ["W", 0.493, 0.3273, 0.0681], ["Se", 0.1576, 0.9924, 0.0058], ["Se", 0.1579, 0.9952, 0.1302], ["W", 0.6585, 0.6611, 0.0687], ["Se", 0.3264, 0.328, 0.0049], ["Se", 0.3254, 0.3265, 0.1297], ["W", 0.8236, 0.9926, 0.067], ["Se", 0.4927, 0.6606, 0.0052], ["Se", 0.4912, 0.6598, 0.1314], ["W", 0.6582, 0.1596, 0.0675], ["Se", 0.3254, 0.8255, 0.0061], ["Se", 0.326, 0.8281, 0.1306], ["W", 0.825, 0.4934, 0.0687], ["Se", 0.4928, 0.1611, 0.005], ["Se", 0.492, 0.1602, 0.131], ["W", 0.9901, 0.8261, 0.0683], ["Se", 0.6602, 0.4958, 0.0062], ["Se", 0.6581, 0.4936, 0.1318], ["W", 0.9906, 0.3262, 0.067], ["Se", 0.6574, 0.993, 0.0042], ["Se", 0.6593, 0.9941, 0.1308], ["Ho", 0.592, 0.2951, 0.7309], ["O", 0.6856, 0.1044, 0.7521], ["Ho", 0.5889, 0.3272, 0.5128], ["O", 0.7665, 0.3816, 0.6776], ["O", 0.1113, 0.7929, 0.7174], ["O", 0.246, 0.9849, 0.5274], ["Ho", 0.9966, 0.4548, 0.5518], ["O", 0.1484, 0.8901, 0.8156], ["O", 0.6591, 0.7113, 0.593], ["O", 0.922, 0.138, 0.7018], ["Ho", 0.5429, 0.9972, 0.4117], ["Ho", 0.719, 0.6843, 0.7349], ["Ho", 0.8209, 0.144, 0.337], ["O", 0.9503, 0.4466, 0.2441], ["Ho", 0.5438, 0.7979, 0.6363], ["O", 0.9398, 0.8809, 0.7543], ["Ho", 0.7945, 0.1502, 0.4953], ["Ho", 0.5356, 0.5042, 0.2987], ["Ho", 0.0568, 0.3246, 0.7509], ["Ho", 0.5035, 0.1645, 0.8611], ["O", 0.7728, 0.7964, 0.3761], ["Ho", 0.0286, 0.9237, 0.6714], ["Ho", 0.0304, 0.4665, 0.4097], ["O", 0.5725, 0.7281, 0.2972], ["O", 0.2505, 0.6305, 0.2456], ["O", 0.9677, 0.3406, 0.4788], ["O", 0.9662, 0.0033, 0.611], ["O", 0.7808, 0.4154, 0.558], ["Ho", 0.3315, 0.9561, 0.6942], ["O", 0.1402, 0.2527, 0.2321], ["Ho", 0.2303, 0.5919, 0.6661], ["Ho", 0.0428, 0.2199, 0.6184], ["Ho", 0.3195, 0.6691, 0.461], ["Ge", 0.4956, 0.9468, 0.543], ["O", 0.6575, 0.9591, 0.5445], ["Ho", 0.3794, 0.7056, 0.3293], ["O", 0.4878, 0.7668, 0.4045], ["O", 0.1585, 0.0064, 0.3458], ["O", 0.7861, 0.067, 0.4131], ["O", 0.3088, 0.4877, 0.3157], ["Ho", 0.1379, 0.2823, 0.4887], ["O", 0.4284, 0.8919, 0.4834], ["O", 0.4192, 0.1615, 0.7885], ["Ho", 0.2036, 0.8134, 0.2425], ["Ho", 0.0828, 0.06, 0.2826], ["O", 0.6859, 0.8523, 0.7098], ["Ho", 0.8244, 0.883, 0.5507], ["O", 0.3396, 0.9609, 0.3978], ["Ho", 0.1114, 0.4006, 0.2793], ["Ho", 0.1492, 0.7939, 0.5632], ["O", 0.5327, 0.1171, 0.5583], ["O", 0.7111, 0.3232, 0.8073], ["O", 0.849, 0.6902, 0.6716], ["O", 0.2362, 0.3128, 0.7671], ["O", 0.3549, 0.2653, 0.5107], ["O", 0.9215, 0.5816, 0.3922], ["O", 0.6122, 0.1156, 0.3419], ["O", 0.6646, 0.0303, 0.6515], ["O", 0.4446, 0.5968, 0.4967], ["Ge", 0.7532, 0.1887, 0.8121], ["Ge", 0.7477, 0.0296, 0.707], ["O", 0.0636, 0.2187, 0.3277], ["O", 0.4058, 0.2212, 0.3919], ["Ho", 0.6942, 0.2251, 0.6192], ["O", 0.4855, 0.1595, 0.6658], ["Ho", 0.9496, 0.568, 0.6951], ["O", 0.5601, 0.4645, 0.7189], ["Ho", 0.9011, 0.6697, 0.4703], ["O", 0.6651, 0.6253, 0.818], ["O", 0.0529, 0.864, 0.4377], ["Ho", 0.5994, 0.6548, 0.4346], ["Ho", 0.1312, 0.8011, 0.3702], ["Ho", 0.3786, 0.0816, 0.3221], ["O", 0.6521, 0.4, 0.3146], ["O", 0.1677, 0.4034, 0.5598], ["O", 0.5438, 0.3996, 0.5853], ["O", 0.6411, 0.0924, 0.8594], ["O", 0.3281, 0.9906, 0.9018], ["O", 0.2076, 0.6545, 0.3854], ["O", 0.2069, 0.9341, 0.6285], ["O", 0.2362, 0.0136, 0.2474], ["O", 0.2629, 0.2617, 0.6158], ["O", 0.1392, 0.1541, 0.4289], ["O", 0.2112, 0.0866, 0.7092], ["Ho", 0.746, 0.5773, 0.6018], ["Ho", 0.6169, 0.3551, 0.3932], ["O", 0.3828, 0.797, 0.6873], ["O", 0.3589, 0.2764, 0.2939], ["O", 0.7933, 0.7922, 0.475], ["O", 0.0442, 0.7274, 0.2938], ["Ho", 0.0977, 0.8855, 0.8945], ["O", 0.069, 0.599, 0.6205], ["O", 0.095, 0.6341, 0.497], ["Ge", 0.7468, 0.7958, 0.3107], ["O", 0.6784, 0.501, 0.4612], ["Ho", 0.7797, 0.5323, 0.848], ["O", 0.9377, 0.3694, 0.3376], ["O", 0.9344, 0.6907, 0.8881], ["O", 0.0878, 0.5218, 0.7315], ["O", 0.5146, 0.4905, 0.378], ["Ho", 0.4003, 0.4716, 0.5669], ["O", 0.1545, 0.3706, 0.6763], ["O", 0.9231, 0.732, 0.5544], ["O", 0.637, 0.2045, 0.4555], ["Ho", 0.2632, 0.0631, 0.4498], ["O", 0.7614, 0.6618, 0.284], ["O", 0.9217, 0.2469, 0.817], ["O", 0.3837, 0.8181, 0.5837], ["O", 0.9404, 0.0769, 0.502], ["Ge", 0.0234, 0.7935, 0.772], ["O", 0.5935, 0.3741, 0.8919], ["Ho", 0.3395, 0.1376, 0.5867], ["O", 0.336, 0.868, 0.3041], ["O", 0.8776, 0.2422, 0.5816], ["O", 0.851, 0.9669, 0.2927], ["Ho", 0.3384, 0.3579, 0.6896], ["O", 0.2119, 0.4358, 0.429], ["O", 0.1038, 0.0721, 0.868], ["O", 0.4056, 0.5677, 0.6439], ["Ho", 0.8694, 0.5308, 0.3057], ["Ho", 0.2092, 0.1193, 0.7875], ["Ho", 0.9296, 0.9697, 0.4253], ["Ho", 0.2736, 0.3198, 0.3733], ["O", 0.8861, 0.6239, 0.7743], ["H", 0.9561, 0.473, 0.2092], ["H", 0.3098, 0.2738, 0.2635], ["H", 0.1653, 0.26, 0.1971], ["H", 0.3185, 0.6308, 0.2239], ["H", 0.3609, 0.9488, 0.9253], ["H", 0.0607, 0.1206, 0.8801], ["H", 0.5737, 0.5916, 0.8291], ["H", 0.5688, 0.3976, 0.9236]]}, "structure_after_r2scan": {"lattice_angstrom": [[11.424, 0.0, 0.0], [-5.712, 9.894, 0.0], [0.0, 0.0, 26.431]], "sites_fractional": [["W", 0.1244, 0.6451, 0.07], ["Se", 0.7918, 0.3138, 0.0061], ["Se", 0.7922, 0.3116, 0.1329], ["W", 0.2927, 0.9819, 0.0691], ["Se", 0.9585, 0.6451, 0.0068], ["Se", 0.9594, 0.6475, 0.1337], ["W", 0.1247, 0.1462, 0.0683], ["Se", 0.792, 0.8122, 0.006], ["Se", 0.7931, 0.8145, 0.133], ["W", 0.2927, 0.4809, 0.069], ["Se", 0.9579, 0.1463, 0.0052], ["Se", 0.9578, 0.1453, 0.1317], ["W", 0.4601, 0.8136, 0.0696], ["Se", 0.1254, 0.4803, 0.0059], ["Se", 0.1251, 0.4778, 0.1325], ["W", 0.4604, 0.3129, 0.0694], ["Se", 0.1247, 0.9784, 0.0056], ["Se", 0.1256, 0.9814, 0.1323], ["W", 0.6258, 0.6476, 0.0701], ["Se", 0.2937, 0.3141, 0.0057], ["Se", 0.2935, 0.3132, 0.1309], ["W", 0.7919, 0.9794, 0.0688], ["Se", 0.4601, 0.6476, 0.0062], ["Se", 0.4583, 0.6464, 0.1331], ["W", 0.6253, 0.1464, 0.0694], ["Se", 0.2914, 0.8122, 0.0069], ["Se", 0.2925, 0.8149, 0.132], ["W", 0.7932, 0.4798, 0.0704], ["Se", 0.4603, 0.1478, 0.0059], ["Se", 0.4588, 0.1463, 0.1331], ["W", 0.9587, 0.8127, 0.0694], ["Se", 0.6275, 0.4819, 0.0077], ["Se", 0.6257, 0.4799, 0.1333], ["W", 0.9585, 0.3127, 0.0689], ["Se", 0.625, 0.9798, 0.0058], ["Se", 0.6266, 0.9803, 0.1327], ["Ho", 0.5999, 0.2972, 0.7284], ["O", 0.6919, 0.0956, 0.7516], ["Ho", 0.5995, 0.3337, 0.5148], ["O", 0.7779, 0.3687, 0.6804], ["O", 0.1234, 0.7834, 0.7107], ["O", 0.2567, 0.9888, 0.5265], ["Ho", 0.002, 0.4563, 0.5522], ["O", 0.1659, 0.8885, 0.8092], ["O", 0.6778, 0.7259, 0.594], ["O", 0.9319, 0.1441, 0.6987], ["Ho", 0.547, 0.002, 0.4128], ["Ho", 0.7358, 0.6878, 0.732], ["Ho", 0.8242, 0.1491, 0.34], ["O", 0.9525, 0.4527, 0.2484], ["Ho", 0.5527, 0.7994, 0.6353], ["O", 0.9505, 0.8743, 0.7491], ["Ho", 0.7957, 0.1542, 0.4952], ["Ho", 0.5384, 0.5105, 0.3035], ["Ho", 0.071, 0.3254, 0.7469], ["Ho", 0.525, 0.1783, 0.8583], ["O", 0.7765, 0.8013, 0.3791], ["Ho", 0.0393, 0.9155, 0.6664], ["Ho", 0.0356, 0.4776, 0.4127], ["O", 0.5767, 0.7331, 0.3], ["O", 0.2476, 0.635, 0.2473], ["O", 0.9693, 0.3435, 0.4789], ["O", 0.9806, 0.0084, 0.6098], ["O", 0.789, 0.417, 0.5601], ["Ho", 0.3412, 0.9529, 0.6897], ["O", 0.1307, 0.2584, 0.2354], ["Ho", 0.2393, 0.5957, 0.6641], ["Ho", 0.0544, 0.2234, 0.6175], ["Ho", 0.3257, 0.6722, 0.4608], ["Ge", 0.5036, 0.9503, 0.5432], ["O", 0.6658, 0.9631, 0.5436], ["Ho", 0.3844, 0.7126, 0.3317], ["O", 0.4928, 0.7717, 0.4054], ["O", 0.1658, 0.0128, 0.3469], ["O", 0.7892, 0.0716, 0.4148], ["O", 0.3143, 0.4963, 0.3176], ["Ho", 0.1304, 0.285, 0.4873], ["O", 0.4334, 0.8923, 0.4843], ["O", 0.4357, 0.1736, 0.7882], ["Ho", 0.2049, 0.8188, 0.2472], ["Ho", 0.0882, 0.0703, 0.286], ["O", 0.7006, 0.8533, 0.7066], ["Ho", 0.8344, 0.8941, 0.5509], ["O", 0.3471, 0.9705, 0.3994], ["Ho", 0.1127, 0.4076, 0.2852], ["Ho", 0.1591, 0.7962, 0.56], ["O", 0.5433, 0.1216, 0.5581], ["O", 0.7234, 0.3236, 0.8043], ["O", 0.8607, 0.6856, 0.669], ["O", 0.2505, 0.3111, 0.7598], ["O", 0.3714, 0.2695, 0.5117], ["O", 0.9297, 0.5921, 0.3938], ["O", 0.6161, 0.1128, 0.3423], ["O", 0.672, 0.0304, 0.65], ["O", 0.4505, 0.6017, 0.4971], ["Ge", 0.7656, 0.1884, 0.809], ["Ge", 0.7583, 0.0301, 0.7049], ["O", 0.0717, 0.227, 0.3315], ["O", 0.4083, 0.2276, 0.3925], ["Ho", 0.7048, 0.2253, 0.619], ["O", 0.4932, 0.1619, 0.664], ["Ho", 0.9568, 0.5606, 0.6921], ["O", 0.5766, 0.4707, 0.7152], ["Ho", 0.9083, 0.6788, 0.4705], ["O", 0.6877, 0.6251, 0.8148], ["O", 0.0606, 0.8724, 0.4387], ["Ho", 0.6075, 0.6635, 0.4373], ["Ho", 0.14, 0.8098, 0.3722], ["Ho", 0.3826, 0.0898, 0.3247], ["O", 0.6547, 0.4066, 0.3196], ["O", 0.1722, 0.4002, 0.5586], ["O", 0.5541, 0.4108, 0.5854], ["O", 0.6561, 0.0998, 0.8585], ["O", 0.3485, 0.9965, 0.8984], ["O", 0.2141, 0.6613, 0.3864], ["O", 0.2187, 0.9343, 0.625], ["O", 0.2355, 0.0185, 0.2476], ["O", 0.2733, 0.2619, 0.6156], ["O", 0.1452, 0.1597, 0.4303], ["O", 0.217, 0.0594, 0.7097], ["Ho", 0.7563, 0.588, 0.5993], ["Ho", 0.6165, 0.3636, 0.3972], ["O", 0.3945, 0.7937, 0.6871], ["O", 0.3611, 0.2831, 0.2964], ["O", 0.8028, 0.7992, 0.4765], ["O", 0.0467, 0.7323, 0.2972], ["Ho", 0.1214, 0.888, 0.8863], ["O", 0.0787, 0.5995, 0.6186], ["O", 0.1019, 0.6332, 0.4956], ["Ge", 0.7514, 0.8009, 0.3137], ["O", 0.686, 0.5095, 0.4642], ["Ho", 0.8048, 0.5361, 0.8435], ["O", 0.9414, 0.3742, 0.3419], ["O", 0.9589, 0.6925, 0.8861], ["O", 0.0983, 0.5201, 0.7288], ["O", 0.518, 0.497, 0.3821], ["Ho", 0.4006, 0.4645, 0.563], ["O", 0.1676, 0.3767, 0.673], ["O", 0.9369, 0.7386, 0.5537], ["O", 0.64, 0.2093, 0.4557], ["Ho", 0.2708, 0.0721, 0.4511], ["O", 0.7641, 0.665, 0.2875], ["O", 0.9346, 0.246, 0.8128], ["O", 0.394, 0.8253, 0.5852], ["O", 0.9421, 0.0824, 0.5008], ["Ge", 0.0413, 0.793, 0.7652], ["O", 0.6219, 0.3852, 0.8902], ["Ho", 0.3504, 0.1389, 0.5862], ["O", 0.3353, 0.8738, 0.3077], ["O", 0.8866, 0.2438, 0.5807], ["O", 0.8585, 0.9734, 0.2968], ["Ho", 0.3592, 0.3779, 0.6841], ["O", 0.2137, 0.4414, 0.4296], ["O", 0.1185, 0.0694, 0.8637], ["O", 0.4142, 0.5695, 0.6396], ["Ho", 0.8722, 0.5366, 0.3105], ["Ho", 0.2279, 0.1226, 0.7832], ["Ho", 0.9352, 0.975, 0.4268], ["Ho", 0.2767, 0.3261, 0.3755], ["O", 0.9047, 0.623, 0.7707], ["H", 0.974, 0.4952, 0.2157], ["H", 0.3146, 0.284, 0.2658], ["H", 0.1616, 0.2704, 0.201], ["H", 0.3219, 0.6354, 0.2297], ["H", 0.3876, 0.9423, 0.9086], ["H", 0.0629, 0.1091, 0.8704], ["H", 0.5947, 0.5864, 0.8249], ["H", 0.5922, 0.4166, 0.9185]]}, "definitions": "The barrier for holes is the channel's valence edge less the insulator's, and that for electrons is the insulator's conduction edge less the channel's. By our own rule, the glass's valence edge passes over one filled level for every 20 anions, which in oxides usually puts it 0.2 to 0.7 eV under the highest, and with nitrogen can put it further. Its conduction edge passes over up to as many empty levels that are spread over fewer than ten atoms.", "run_times": ["r²SCAN and HSE06 on the channel in our DFT code, 2 runs (3 to 12 atoms): 24 to 45 s each on 16 vCPUs (AMD EPYC, Intel Xeon).", "melt, quench and vibrations of the glass with PET-MAD, 6 runs (102 atoms): 1,863 to 2,447 s each on 4 vCPUs (AMD EPYC).", "r²SCAN relaxation of the glass in our DFT code, 6 runs (102 atoms): 233 to 535 s each on 16 vCPUs (AMD EPYC, Intel Xeon).", "levels of the glass in our DFT code, once with HSE06 and twice with dielectric-dependent PBE0, 6 runs (102 atoms): 219 to 376 s each on 16 vCPUs (AMD EPYC).", "melt and quench of the film with PET-MAD, 16 runs (132 atoms): 800 to 4,768 s each on 4 vCPUs (AMD EPYC, Intel Xeon).", "relaxation of the sheet on the film with PET-MAD and D3, 16 runs (168 atoms): 391 to 791 s each on 4 vCPUs (AMD EPYC).", "r²SCAN+rVV10 relaxation of the stack in our DFT code, 16 runs (168 atoms): 92 to 549 s each on 16 vCPUs (AMD EPYC, Intel Xeon)."]}